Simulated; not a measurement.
{"formula": "In2PoS2", "space_group": "I4_1md", "property": "relaxed structure and formation energy", "method": {"name": "r²SCAN+rVV10", "program": "our DFT code", "known_error": "On compounds with a large volume per atom in our tests, it missed measured formation enthalpies by 0.06 eV per atom and volumes by 1.7% on average."}, "notes": ["A learned potential took the relaxation's first steps, and DFT finished it. No distortion of lower symmetry was looked for, except any that an order of spins or orbitals brings, so the crystal may be unstable against one.", "The values with spin–orbit coupling rest on a further run, with no atom moved. All the others leave it out. In our tests on six compounds, our DFT code and VASP differed by 0.01 eV per atom on average in the coupling's effect on the formation energy.", "The hull is built from a list of measured and predicted phases of these elements, in the same method. Most of those were relaxed by a learned potential and then loosely by DFT, which in a few left the potential's cell as it was.", "Without spin–orbit coupling, which lowers free atoms of Tl, Pb, Bi and Po, the cohesive energy is too high.", "The density takes Po's mass number as 209.", "Our list of phases has no other structure of this formula, so none was compared.", "Nearly all the compounds of Po from which the hull is built are copies of like elements' compounds, so a missing competing phase is likelier than usual.", "Polonium has no stable isotope, so this crystal is radioactive.", "Without spin–orbit coupling, the gap in r²SCAN+rVV10 of a compound of Pb, Bi or Po can be far wider than the real one, as it is in PbTe and Bi₂Te₃.", "With spin–orbit coupling a gap in r²SCAN+rVV10 is usually too narrow, so it needn't be nearer the real one than the gap without."], "values": {"formation_energy_eV_per_atom": -0.578, "energy_above_hull_meV_per_atom": 24, "cohesive_energy_eV_per_atom": 3.36, "band_gap_eV": 1.66, "gap_is_direct": true, "least_direct_gap_eV": 1.66, "density_g_per_cm3": 5.35, "volume_Å3_per_atom": 31.19, "magnetic_order": "none", "formation_energy_with_spin_orbit_eV_per_atom": -0.559, "band_gap_with_spin_orbit_eV": 1.32, "least_direct_gap_with_spin_orbit_eV": 1.35, "dimensions_of_bonding": 3, "is_polar": true, "nearest_neighbours_Å": {"In–S": 2.48, "In–Po": 2.82}, "neighbours": {"In": "3 S (1 at 2.48 and 2 at 2.54 Å) and 1 Po at 2.82 Å [InS₃, with angles of 93 and 99°]", "Po": "2 In at 2.82 Å (95° apart)", "S": "3 In (1 at 2.48 and 2 at 2.54 Å)"}, "shortest_distances_of_other_pairs_Å": {"In–In": 3.46}, "lowest_mixture_of_other_formulas": [{"formula": "In2S3", "space_group": "I4_1/amd", "share_of_atoms": 0.667, "formation_energy_eV_per_atom": -0.772, "structure_is_from": "the Materials Project"}, {"formula": "In7Po10", "space_group": "R32", "share_of_atoms": 0.302, "formation_energy_eV_per_atom": -0.267, "structure_is_by_analogy": true}, {"formula": "In2Po5", "space_group": "C2/m", "share_of_atoms": 0.031, "formation_energy_eV_per_atom": -0.21, "structure_is_by_analogy": true}], "energy_above_that_mixture_meV_per_atom": 24}, "structure": {"cell": {"a": 7.611, "c": 10.77}, "sites": [["In", "8b", 0, 0.2272, 0], ["Po", "4a", 0, 0, 0.5728], ["S", "8b", 0, 0.2576, 0.2288]], "relaxed_in": "r²SCAN+rVV10", "before_relaxation": {"source": "a guess, made by putting other elements into another crystal's structure, with its cell estimated from like compounds, by learned potentials and a fit to DFT's volumes", "space_group": "I4_1md", "cell": {"a": 7.668, "c": 11.109}, "sites": [["In", "8b", 0, 0.2254, 0], ["Po", "4a", 0, 0, 0.5818], ["S", "8b", 0, 0.2588, 0.2237]]}}, "notes_on_the_results": {"notes": ["Through its 3 S, In shares an edge with 1 In, and corners with 4 In (In–S–In 99°). That count leaves out Po.", "The formation energy is relative to fcc In, simple cubic Po and orthorhombic S₈.", "The relaxed crystal is itself among the listed phases, one built by analogy with a form of Ga₂TeS₂.", "No moments survive from a start with parallel spins.", "The band gap is direct, at Γ."]}, "run_times": {"relaxation_and_ground_state": ["The learned potential PET-MAD, first guess at the structure, which DFT may not use (10 atoms): 9 s on 4 vCPUs (AMD EPYC).", "Our DFT code, r²SCAN+rVV10 single point, 3 runs (10 atoms): from 15 s (3×3×3 k-mesh) to 48 s (3×3×3 k-mesh, spin-polarised) on 4 vCPUs, summing to 97 s.", "Our DFT code, r²SCAN+rVV10 relaxation (10 atoms, 3×3×3 k-mesh, 7 steps): 2.2 min on 4 vCPUs (Intel Xeon).", "Our DFT code, r²SCAN+rVV10 single point with band energies, 2 runs (10 atoms, 3×3×3 k-mesh): 16 s (bands at 3 k-points) and 35 s (bands at 42 k-points) on 4 vCPUs (Intel Xeon).", "Our DFT code, r²SCAN+rVV10+SOC single point with band energies, 2 runs (10 atoms, 3×3×3 k-mesh): 17 s (bands at 9 k-points) and 3.3 min (with a search for the band edges over many further k-points) on 16 vCPUs.", "Together these used 77 vCPU-minutes."]}}